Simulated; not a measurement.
{"formula": "Zr3Zn3N", "space_group": "Fd-3m", "property": "core-level shift in X-ray photoemission", "of": {"line": "N 1s", "reference": "TiN, in space group 225"}, "method": {"name": "r²SCAN without spin–orbit coupling, with a core electron lifted to the Fermi level on one atom in a supercell of 28 atoms, and the valence electrons relaxed (ΔSCF). Our own script subtracts the reference crystal's result", "program": "VASP 6.6.1", "known_error": "In our tests on 43 lines of metals it missed the measured shifts by 0.3 eV on average, and Pd's and Pt's in intermetallics were about 0.6 too high."}, "notes": ["A positive shift is a higher binding energy than the reference's. The initial-state part is from the level's depth in the ground state, and the screening part is positive where the hole is screened less well than in the reference. Satellites, vibrations and surfaces are left out.", "The level's depth is from the crystal's own cell, and the screening part from two runs of the supercell with the same settings, with the hole and without. There the hole's atom is a species of its own, and the others may have softer PAW files.", "The reference was calculated at its measured structure."], "structure": {"origin_choice": 2, "cell": {"a": 12.082}, "sites": [["Zr", "48f", 0.4376, 0.125, 0.125], ["Zn", "16c", 0, 0, 0], ["Zn", "32e", 0.2051, 0.2051, 0.2051], ["N", "16d", 0.5, 0.5, 0.5]], "relaxed_in": "r²SCAN", "starting_structure": "a calculated one from the Materials Project"}, "values": {"binding_energy_from_the_fermi_level_eV": 396.91, "binding_energy_shift_eV": -0.26, "initial_state_part_eV": -0.27, "screening_part_eV": 0.01, "counted_from": "the Fermi level", "reference_counted_from": "the Fermi level"}, "ground_state": {"method": "r²SCAN", "program": "our DFT code", "energy_above_hull_meV_per_atom": 0, "magnetic_order": "none"}, "run_times": {"this_property": ["VASP, r²SCAN ground state with its core levels, 2 runs: 46 s (2 atoms, 22×22×22 k-mesh) and 4.7 min (28 atoms, 6×6×6 k-mesh) on 16 vCPUs.", "VASP, r²SCAN ΔSCF core-level binding energy from a ground state and a core-hole run, 2 runs (4×4×4 k-mesh): 4.9 min (28 atoms) and 6.1 min (54 atoms) on 16 vCPUs.", "Together these used 4.4 vCPU-hours.", "Its runs, timed or not, include those on its reference."]}}